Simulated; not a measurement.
{"formula": "Sn2P2Se6", "space_group": "P2_1/c", "property": "point defect", "of": {"defect": "N on Se's site", "site": ["Se", "4e", 0.2912, 0.6985, 0.9646]}, "method": {"name": "HSE06 supercell at one k-point, with the atoms held where r²SCAN+rVV10 left them after a search in PBEsol, and corrected for its size", "program": "VASP 6.6.1, with our DFT code for the band gap and the permittivities, and pydefect 0.10.1 for the correction", "known_error": "Only two deep acceptors' levels were checked, which were 0.06 and 0.13 eV deeper than measured; it binds localised holes less deeply than our study in r²SCAN, by up to 2 eV in the widest gaps."}, "notes": ["Only the nearest neighbours are listed, so longer bonds may be left out.", "The remaining notes are on the crystal's structure and ground state.", "The gap in r²SCAN+rVV10 is typically 20 to 30% too narrow, by our tests."], "caution": "Some of these results are doubtful; see the notes after them.", "structure": {"cell": {"a": 6.852, "b": 7.673, "c": 11.909, "beta": 124.36}, "sites": [["Sn", "4e", 0.2482, 0.128, 0.2891], ["P", "4e", 0.1224, 0.6062, 0.0673], ["Se", "4e", 0.1048, 0.1881, 0.9412], ["Se", "4e", 0.2912, 0.6985, 0.9646], ["Se", "4e", 0.3783, 0.0065, 0.7669]], "relaxed_in": "r²SCAN+rVV10", "starting_structure": "a measured one from the Crystallography Open Database"}, "values": {"host_band_gap_eV": 1.71, "stable_charges": [0, -1], "further_charges_may_be_stable": true, "transition_levels": [{"charges": "0/-1", "above_valence_band_eV": 0.07, "below_conduction_band_eV": 1.64}]}, "ground_state": {"method": "r²SCAN+rVV10", "program": "our DFT code", "energy_above_hull_meV_per_atom": 12, "magnetic_order": "none"}, "notes_on_the_results": {"notes": ["Charges from +1 to −1 were calculated, in a supercell of 60 atoms whose images lie 10.3 Å apart. There, at one mean-value k-point, away from Γ, VASP relaxed eleven defect structures with PBEsol, and then, with r²SCAN+rVV10, the best at each charge that the defect held. A relaxation stops, often at its first step in the second functional, once it is predicted to gain under 4 meV more in the first or 8 meV in the second, and that gain is counted. One that runs out of steps may have up to 50 meV left. The size correction (after Kumagai and Oba) uses a static permittivity of 29 to 60 by axis. Of three sites it is on the one that is lowest at a charge of −1, by 0.03 and 0.04 eV in PBEsol. Its other charges were started only there, and on another site its levels may differ.", "VASP then ran HSE06 on two of the defect's structures and on the perfect cell, with the atoms held. Those are the states that were stable in r²SCAN or might become so, and the hybrid hasn't tested any other charge. The valence-band top is the perfect cell's highest level, moved by r²SCAN's step from its k-point to the true top, and the gap of 1.7 eV is HSE06's by our DFT code. These values leave out spin–orbit coupling, which narrows the ground state's gap by 0.03 eV.", "As the Fermi level rises through the gap, the defect's charge goes from 0 to −1. (0/−1) lies 0.07 eV above the valence-band top and 1.64 eV below the conduction-band bottom. No positive state was found to be stable in the gap (but no starting structure put a second hole into the first one's distortion).", "Counting from the valence-band top, the study from r²SCAN+rVV10's energies, in the same gap, has (0/−1) at 0.15 eV. That study's energy at a charge of 0 isn't plain r²SCAN's, whose self-interaction tends to spread a carrier. The trapped hole's energy is taken from its orbital, as calculated in the same structure without that carrier.", "At a charge of −1, it has 1 P at 1.60 Å, where Se had 1 P at 2.22 Å, and lies 0.8 Å off the site, and one Sn atom has moved 0.9 Å towards the defect's site. At a charge of 0, with one unpaired electron and 62% of the atoms' spin on one Sn and two Se, it has 1 P at 1.61 Å, where Se had 1 P at 2.22 Å, and lies 0.7 Å off the site, and one Sn atom has moved 1.1 Å towards the defect's site.", "Another form of this crystal is 2 meV per atom lower, so this one may be unstable to a distortion that this supercell can't hold."]}, "run_times": {"this_property": ["Our DFT code, r²SCAN single point (20 atoms, 24 k-points): 20 s on 4 vCPUs (AMD EPYC).", "Our DFT code, r²SCAN single point (20 atoms, 72 k-points): 13 s on 16 vCPUs (AMD EPYC).", "Our DFT code, r²SCAN single point with band energies, 3 runs (20 atoms, 24 k-points): from 14 s (bands at 44 k-points) to 22 s (bands at 71 k-points) on 16 vCPUs (AMD EPYC), summing to 52 s.", "Our DFT code, HSE06 single point with band energies (20 atoms, 36 k-points, bands at 6 k-points): 5.8 min on 32 vCPUs (AMD EPYC).", "Our DFT code, r²SCAN single point with band energies (20 atoms, 36 k-points, bands at 4 k-points): 24 s on 4 vCPUs (AMD EPYC).", "Our DFT code, r²SCAN DFPT Γ-point phonons, permittivity and Born charges with their ground state (20 atoms, 36 k-points, further k-points of its own for the field's response): 3.4 min on 16 vCPUs (AMD EPYC).", "Our DFT code, r²SCAN DFPT Γ-point phonons with their ground state (20 atoms, 120 k-points): 3.2 min on 16 vCPUs (AMD EPYC).", "pydefect, finite-size charge corrections, 22 runs: 2 to 3 s each on 4 vCPUs, summing to 54 s.", "Its runs, timed or not, include those on the perfect crystal, and the semilocal search for the defect's structures."]}}